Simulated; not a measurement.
{"formula": "CsMgCl3·6H2O", "space_group": "C2/c", "property": "surface energy and band edges", "of": {"face": "(1 1 0)", "terminations": ["4 H, with 2 O at 0.45 Å beneath it as cut", "CsCl, with 2 Cl at 0.12 Å beneath it as cut"]}, "method": {"name": "r²SCAN on a slab", "program": "dft"}, "notes": ["The cut breaks 2.2 Cs–Cl (3.37 to 3.41 Å) bonds per nm², besides 6.6 H–Cl (2.19 to 2.27 Å) contacts and 2.2 H···Cl (2.28 Å) hydrogen bonds, for the two new faces together.", "The slab's two sides differ, so its energy and stress are their means, and any pair of numbers is in the order of the terminations.", "The slab is bare and stoichiometric. A learned potential (PET-OMat) chose its cut.", "The remaining notes are on the crystal's structure and ground state.", "The gap in r²SCAN is typically 20 to 30% too narrow, by our tests."], "caution": "Some of these results are doubtful; see the notes after them.", "structure": {"cell": {"a": 9.462, "b": 9.666, "c": 13.523, "beta": 90.35}, "sites": [["Cs", "4e", 0, 0.4818, 0.25], ["Mg", "4a", 0, 0, 0], ["O", "8f", 0.0842, 0.1887, 0.9623], ["O", "8f", 0.0971, 0.0107, 0.137], ["O", "8f", 0.1805, 0.093, 0.4441], ["H", "8f", 0.0519, 0.2814, 0.9793], ["H", "8f", 0.1244, 0.0708, 0.6748], ["H", "8f", 0.1404, 0.1997, 0.9027], ["H", "8f", 0.146, 0.0891, 0.1669], ["H", "8f", 0.1962, 0.1426, 0.3825], ["H", "8f", 0.2262, 0.4295, 0.5298], ["Cl", "4b", 0, 0.5, 0], ["Cl", "8f", 0.2331, 0.2487, 0.7547]], "relaxed_in": "r²SCAN", "starting_structure": "a measured one from the Crystallography Open Database", "slab": {"atoms": 138, "thickness_A": 20.3, "surface_cell": {"a": 6.76, "b": 13.52, "gamma": 90.2}}}, "values": {"mean_surface_energy_J_per_m2": null, "ionisation_energy_eV": null, "electron_affinity_eV": null}, "ground_state": {"method": "r²SCAN", "program": "dft", "energy_above_hull_meV_per_atom": 0, "magnetic_order": "none"}, "notes_on_the_results": {"notes": ["As cut, the slab has an electric field inside, from a polar cut or from charge that passes between its sides, and it wasn't relaxed. Another termination of this face needn't have one. Such a field tilts a slab's levels, and makes its energy depend on its thickness. So its figures are unreliable, and none is given as a value.", "The remaining notes are on the crystal's structure and ground state.", "The crystal's relaxation began in space group P1 with 46 atoms in the primitive cell, and ended within 0.03 Å of the higher symmetry of space group C2/c."], "on_the_method": {"known_error": "None applies, since it gives no value."}}, "run_times": {"this_property": ["The learned potential PET-OMat, first guess at the structure, which DFT may not use (46 atoms): 21 s on 4 vCPUs (AMD EPYC).", "The learned potential PET-OMat, screening and relaxations of candidate slabs, 5 runs: from 3.5 min (at most 128 atoms, 1 face) to 19 min (at most 200 atoms, 9 faces) on 16 vCPUs, summing to 50 min.", "r²SCAN single point, 27 runs: from 13 s (92 atoms, 2 k-points, cell with vacuum) to 5.5 min (138 atoms, 32 k-points, cell with vacuum) on 16 vCPUs (AMD EPYC), summing to 39 min.", "r²SCAN relaxation in a fixed cell, 8 runs (cell with vacuum): from 53 s (92 atoms, 6 k-points, 7 steps) to 6.4 min (230 atoms, 4 k-points, 8 steps) on 16 vCPUs, summing to 17 min.", "r²SCAN single point with band energies, 5 runs: from 10 s (46 atoms, 12 k-points, bands at 1 k-point) to 4.8 min (230 atoms, 6 k-points, bands at 14 k-points, cell with vacuum) on 16 vCPUs (AMD EPYC), summing to 14 min.", "r²SCAN single point with band energies (46 atoms, 8 k-points, bands at 1 k-point): 20 s on 4 vCPUs (AMD EPYC).", "HSE06 single point with band energies (46 atoms, 8 k-points, bands at 3 k-points): 37 s on 16 vCPUs (AMD EPYC).", "HSE06 single point, 3 runs (92 atoms, cell with vacuum): from 62 s (4 k-points) to 75 s (2 k-points) on 16 vCPUs (AMD EPYC), summing to 3.3 min.", "Together these used 33 vCPU-hours.", "These runs were for 7 cuts of its faces together."]}}